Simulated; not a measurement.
{"material": "amorphous In₈₂W₁₂Ga₆ oxide", "family": "amorphous oxide semiconductors", "design": {"base": "In", "second": "Ga", "second_percent": 6, "third": "W", "third_percent": 12, "fourth": null, "fourth_percent": 0}, "nominal_atomic_percent": {"Ga": 2.24, "In": 30.6, "O": 62.69, "W": 4.48}, "method": "One cell of this glass, which learned potentials quenched from the melt and DFT then relaxed. One cell's values scatter about the glass's. Springs kept the hot anions from pairing. So fast a quench leaves more disorder than a real glass has, and the composition may really crystallise or unmix. VASP then calculated the cells in r²SCAN+rVV10 at one k-point, without spin. A cell counts as relaxed if no force is over 0.15 eV/Å. A learned potential proposes how the ions follow a strain or a field, and directions in which it slides are pinned. That can leave one cell's modulus a fifth too high. The moduli are Voigt's averages, an upper bound. Neighbours are counted within 1.32 times the cation's usual distance to its three nearest anions, and their means are over the cations. The mean bond length averages each kind of bond's median. The formation energy is from the elements' crystals and molecules, whose runs had their own cutoff and k-meshes, with no correction. The electrons' responses are plain r²SCAN's. The spectrum is of independent electrons on a finer mesh, with the empty bands raised by HSE06's shift. Tauc's line is fitted where α is 30,000 to 200,000 per cm, and no gap is given where it ends well below the cells' lowest transitions. The index is at 633 nm, from ε∞ in a finite field, with that spectrum's dispersion.", "check_against_measurements": {"summary": "Against measurements on dense films and bulk glasses of oxides and oxynitrides, this method's mean error, and its root-mean-square error in a change, were: density 1% low and 5% (45 cases); Young's modulus 18% low and 21% (29 cases); index 1% high and 3% (34 cases); dielectric constant κ 3% low and 37% (76 cases); Tauc gap 13% low and 23% (31 cases, and 1 with no value). Over amorphous materials of all sorts, they were 1% high and 2% for 50 bond lengths, and 1% high and 13% for 53 coordination numbers. No formation energy or thermal conductivity was compared.", "properties": {"density": {"bar": "met", "least_change_taken_as_resolved": "12%"}, "Young's modulus": {"bar": "missed, with an error in a change of 21% (23% among films), against a bar of 11% and 64% for predicting no change", "least_change_taken_as_resolved": "26%"}, "refractive index": {"bar": "missed, with an error in a change of 4.1% among films, against a bar of 3.5% and 19% for predicting no change", "least_change_taken_as_resolved": "7%"}, "dielectric constant κ": {"bar": "missed, with an error in a change of 37% (45% among films), against a bar of 15% and 90% for predicting no change", "least_change_taken_as_resolved": "57%"}, "mean bond length": {"bar": "missed, with an error in a change of 2.7% among films, against a bar of 2% and 22% for predicting no change", "least_change_taken_as_resolved": "4%"}, "mean coordination number": {"bar": "missed, with an error in a change of 13% (15% among films), against a bar of 10% and 69% for predicting no change", "least_change_taken_as_resolved": "17%"}}}, "atoms_in_the_cell": {"Ga": 2, "In": 30, "O": 63, "W": 5}, "density_g_per_cm3": 6.919, "youngs_modulus_gpa": 92.241, "mean_coordination": 5.595, "mean_bond_length_angstrom": 2.108, "formation_energy_ev_per_atom": -1.891, "bulk_modulus_gpa": 105.996, "shear_modulus_gpa": 34.038, "failures": [], "structure_from_the_learned_potential": {"cubic_cell_side_angstrom": 11.013, "positions_angstrom": {"Ga": [[1.498, 1.227, 7.743], [9.56, 0.368, 3.938]], "In": [[7.079, 9.737, 9.654], [9.338, 3.377, 4.952], [2.924, 7.175, 1.395], [7.568, 10.562, 1.7], [9.103, 5.919, 2.668], [4.866, 9.797, 4.123], [1.831, 9.733, 5.068], [8.946, 7.538, 7.948], [4.532, 10.239, 1.089], [6.738, 2.722, 3.004], [6.979, 2.005, 10.226], [10.019, 2.88, 8.588], [9.637, 2.733, 1.628], [10.104, 10.38, 7.111], [4.807, 10.125, 7.237], [3.414, 4.536, 3.334], [1.217, 3.952, 5.565], [4.994, 4.558, 0.263], [7.282, 4.248, 7.342], [1.398, 1.111, 2.632], [8.626, 5.322, 10.452], [1.035, 5.898, 8.78], [10.911, 6.896, 5.235], [7.152, 1.15, 6.49], [10.281, 10.573, 10.373], [3.525, 1.77, 10.789], [5.573, 6.821, 8.881], [3.849, 1.757, 4.76], [6.053, 7.229, 1.59], [3.133, 6.809, 6.117]], "O": [[9.805, 8.777, 0.7], [4.798, 6.709, 4.486], [4.864, 3.099, 9.549], [9.965, 6.184, 9.111], [8.257, 1.36, 2.502], [6.311, 3.112, 0.897], [9.982, 8.34, 6.382], [2.372, 7.618, 8.23], [4.838, 3.037, 3.523], [6.458, 8.835, 5.37], [5.758, 0.014, 2.695], [4.434, 8.493, 2.392], [0.616, 4.067, 9.87], [8.964, 3.147, 10.58], [2.999, 0.019, 3.914], [0.699, 2.769, 1.292], [1.031, 10.825, 6.608], [9.308, 4.073, 6.981], [5.303, 0.581, 10.61], [1.342, 8.542, 1.94], [1.761, 6.157, 10.785], [7.361, 7.75, 9.182], [8.491, 3.965, 2.958], [8.932, 9.856, 3.066], [10.894, 10.986, 1.366], [7.781, 6.215, 1.07], [7.286, 6.745, 3.693], [3.745, 9.072, 5.812], [5.31, 3.56, 6.989], [6.873, 5.032, 9.25], [10.819, 0.918, 8.805], [6.616, 10.749, 7.92], [10.592, 4.992, 4.423], [0.257, 10.356, 3.753], [3.084, 4.877, 8.207], [5.304, 0.47, 5.614], [4.854, 6.544, 10.772], [1.732, 7.709, 4.809], [2.131, 2.75, 3.907], [2.846, 0.516, 1.193], [3.01, 10.669, 8.416], [8.988, 0.428, 5.717], [7.732, 2.276, 8.257], [9.222, 9.585, 8.782], [4.549, 5.699, 2.042], [2.551, 2.168, 9.012], [0.975, 5.821, 6.737], [5.125, 6.657, 6.892], [10.456, 1.99, 3.717], [8.178, 0.238, 10.77], [1.001, 9.476, 9.685], [6.456, 9.122, 0.626], [3.237, 8.838, 10.995], [3.103, 2.14, 6.687], [10.212, 7.57, 3.24], [10.391, 5.037, 1.076], [0.51, 2.66, 6.995], [7.35, 2.812, 5.212], [2.989, 3.703, 0.533], [3.039, 4.865, 5.316], [1.823, 5.428, 2.178], [4.699, 8.813, 8.867], [7.61, 6.241, 6.425]], "W": [[1.162, 4.503, 0.618], [10.685, 9.106, 2.211], [3.843, 3.309, 7.994], [2.691, 9.074, 9.279], [6.357, 7.056, 5.26]]}}, "structure_relaxed_by_dft": {"cubic_cell_side_angstrom": 10.977, "positions_angstrom": {"Ga": [[1.515, 1.216, 7.698], [9.49, 0.342, 3.917]], "In": [[7.021, 9.715, 9.627], [9.345, 3.318, 4.956], [2.937, 7.153, 1.338], [7.529, 10.502, 1.703], [9.094, 5.852, 2.666], [4.836, 9.763, 4.11], [1.809, 9.662, 5.041], [8.904, 7.541, 7.923], [4.502, 10.212, 1.088], [6.723, 2.703, 3.002], [6.959, 1.993, 10.179], [10.0, 2.875, 8.553], [9.605, 2.649, 1.6], [10.063, 10.378, 7.097], [4.768, 10.131, 7.212], [3.421, 4.529, 3.319], [1.244, 3.927, 5.547], [5.032, 4.55, 0.258], [7.266, 4.26, 7.327], [1.376, 1.102, 2.633], [8.611, 5.302, 10.426], [1.033, 5.907, 8.754], [10.867, 6.856, 5.235], [7.105, 1.183, 6.472], [10.22, 10.545, 10.351], [3.499, 1.776, 10.748], [5.514, 6.804, 8.87], [3.82, 1.746, 4.73], [6.052, 7.207, 1.639], [3.139, 6.779, 6.102]], "O": [[9.756, 8.762, 0.699], [4.791, 6.723, 4.465], [4.862, 3.084, 9.513], [9.929, 6.194, 9.087], [8.226, 1.313, 2.537], [6.316, 3.078, 0.901], [9.972, 8.337, 6.36], [2.37, 7.615, 8.166], [4.835, 3.027, 3.524], [6.454, 8.825, 5.339], [5.723, 0.027, 2.688], [4.4, 8.465, 2.391], [0.63, 4.069, 9.825], [8.944, 3.125, 10.541], [2.96, 0.007, 3.894], [0.705, 2.751, 1.27], [1.025, 10.772, 6.569], [9.288, 4.088, 6.963], [5.272, 0.571, 10.561], [1.331, 8.507, 1.912], [1.76, 6.151, 10.739], [7.305, 7.73, 9.144], [8.49, 3.903, 2.936], [8.857, 9.763, 3.078], [10.808, 0.007, 1.381], [7.757, 6.184, 1.075], [7.286, 6.7, 3.681], [3.723, 9.038, 5.806], [5.336, 3.474, 6.956], [6.823, 5.003, 9.26], [10.801, 0.914, 8.785], [6.57, 10.756, 7.908], [10.569, 4.954, 4.405], [0.227, 10.275, 3.739], [3.161, 4.925, 8.192], [5.282, 0.479, 5.58], [4.792, 6.546, 10.762], [1.734, 7.638, 4.775], [2.126, 2.758, 3.87], [2.816, 0.524, 1.186], [2.976, 10.689, 8.396], [8.937, 0.452, 5.702], [7.732, 2.278, 8.231], [9.157, 9.572, 8.751], [4.595, 5.659, 2.057], [2.534, 2.223, 8.974], [0.981, 5.779, 6.717], [5.143, 6.623, 6.861], [10.452, 1.946, 3.699], [8.137, 0.241, 10.753], [0.954, 9.428, 9.63], [6.417, 9.074, 0.631], [3.206, 8.849, 10.949], [3.08, 2.14, 6.658], [10.181, 7.519, 3.24], [10.364, 5.027, 1.064], [0.471, 2.614, 6.924], [7.333, 2.833, 5.193], [3.01, 3.709, 0.54], [3.083, 4.827, 5.321], [1.834, 5.43, 2.159], [4.665, 8.81, 8.835], [7.623, 6.257, 6.423]], "W": [[1.17, 4.481, 0.622], [10.639, 9.056, 2.227], [3.848, 3.317, 7.96], [2.658, 9.071, 9.233], [6.357, 7.044, 5.25]]}}, "run_times": ["melt and quench on the learned potential PET-MAD-S 1.6 (with VASP's single points, to correct its pressure), 6 runs (96 to 101 atoms): 2,295 to 5,043 s each on 16 vCPUs (AMD EPYC, Intel Xeon).", "r²SCAN+rVV10 relaxation in VASP, 6 runs (96 to 101 atoms): 2,691 to 8,517 s each on 16 vCPUs (AMD EPYC, Intel Xeon).", "r²SCAN response to a field in VASP, 4 runs (96 to 101 atoms): 1,924 to 3,454 s each on 16 vCPUs (AMD EPYC).", "r²SCAN+rVV10 force constants in VASP, 4 runs (96 to 101 atoms): 1,390 to 1,720 s each on 16 vCPUs (AMD EPYC, Intel Xeon).", "r²SCAN+rVV10 elastic constants in VASP, 6 runs (96 to 101 atoms): 2,393 to 3,536 s each on 16 vCPUs (AMD EPYC, Intel Xeon).", "HSE06 levels in VASP, 4 runs (96 to 101 atoms): 210 to 397 s each on 16 vCPUs (AMD EPYC, Intel Xeon).", "r²SCAN optical spectrum in VASP, 4 runs (96 to 101 atoms): 1,395 to 2,332 s each on 16 vCPUs (AMD EPYC, Intel Xeon)."]}